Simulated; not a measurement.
{"material": "amorphous La₆₁Al₃₉ oxide", "nominal_atomic_percent": {"Al": 15.6, "La": 24.4, "O": 60.0}, "how_its_cells_were_made": "The learned potential PET-MAD-S 1.6 cooled 6 melts of about 100 atoms (starting temperature 3400 to 4200 K) at 76 to 92 K/ps, with its pressure corrected to DFT's, to 45% of their starting temperature, and then to 300 K in a few ps. VASP, in r²SCAN+rVV10 without spin, then relaxed each glass's atoms and volume at 0 K. Springs kept the hot anions from pairing. So fast a quench leaves more disorder than a real glass has, and the composition may really crystallise or unmix.", "cell": "Number 6 of 6. One cell's values scatter about the glass's.", "atoms_in_the_cell": {"Al": 16, "La": 24, "O": 60}, "structure": {"method": "A learned potential's quench, last relaxed in r²SCAN+rVV10 by our DFT code.", "cubic_cell_side_angstrom": 11.331, "positions_angstrom": {"Al": [[2.97, 8.29, 8.45], [5.16, 3.99, 5.4], [8.63, 4.56, 6.55], [1.09, 3.06, 0.28], [2.97, 11.15, 4.0], [8.32, 9.03, 2.89], [1.63, 0.31, 1.19], [0.48, 4.26, 6.25], [10.11, 9.3, 0.84], [4.04, 3.43, 7.96], [4.94, 5.67, 2.12], [10.7, 11.04, 3.14], [2.48, 1.91, 5.71], [1.47, 8.72, 2.65], [1.11, 3.52, 8.78], [1.4, 8.85, 10.98]], "La": [[10.3, 6.54, 4.63], [10.43, 7.13, 8.83], [3.36, 5.95, 10.6], [11.18, 6.01, 1.18], [2.84, 6.56, 4.84], [0.13, 3.09, 3.47], [4.06, 2.44, 2.37], [6.39, 7.14, 4.43], [9.17, 3.78, 9.67], [4.62, 9.88, 6.49], [10.91, 0.39, 9.67], [4.83, 9.13, 1.39], [5.94, 6.19, 7.95], [10.01, 1.47, 6.25], [6.89, 0.45, 3.88], [8.97, 1.45, 1.08], [0.99, 9.79, 6.34], [7.11, 10.35, 10.0], [6.12, 3.07, 10.99], [7.46, 6.63, 0.23], [7.71, 3.88, 3.19], [8.63, 9.32, 6.65], [3.58, 0.46, 9.62], [6.58, 1.76, 7.38]], "O": [[6.4, 1.88, 2.0], [6.4, 8.36, 6.45], [5.55, 11.02, 8.17], [8.59, 8.65, 8.84], [2.3, 1.78, 0.4], [6.74, 5.84, 2.34], [10.14, 4.2, 5.69], [4.73, 11.06, 4.33], [9.14, 8.07, 1.66], [10.81, 2.37, 11.26], [11.01, 2.44, 8.56], [0.75, 7.22, 3.2], [0.06, 9.7, 2.12], [3.88, 5.0, 8.7], [8.18, 3.61, 0.69], [1.12, 5.06, 4.87], [9.48, 10.68, 11.28], [7.91, 0.19, 6.03], [4.49, 7.72, 9.06], [4.87, 5.82, 5.75], [6.6, 9.27, 3.03], [2.82, 8.04, 6.69], [1.19, 4.06, 1.71], [10.54, 10.91, 7.61], [8.81, 5.67, 7.87], [9.28, 2.03, 3.52], [7.93, 1.53, 10.0], [0.19, 0.91, 2.12], [8.49, 3.0, 7.35], [2.67, 10.03, 8.33], [6.81, 8.82, 0.19], [9.75, 5.83, 10.71], [0.67, 4.93, 7.81], [2.93, 11.06, 2.18], [2.26, 8.3, 1.08], [1.32, 4.27, 10.37], [4.78, 4.35, 3.57], [6.79, 5.0, 9.94], [1.43, 10.64, 11.01], [5.05, 10.98, 11.12], [2.5, 1.69, 3.92], [4.31, 7.06, 3.14], [4.41, 4.31, 0.96], [0.86, 2.56, 5.9], [4.97, 6.82, 0.65], [9.0, 10.67, 2.73], [11.02, 11.1, 4.82], [4.96, 2.31, 9.07], [7.78, 5.32, 5.2], [3.71, 3.09, 6.13], [2.48, 2.52, 8.36], [8.68, 8.24, 4.42], [10.73, 8.0, 6.55], [1.77, 7.76, 9.62], [2.22, 9.44, 4.1], [5.75, 3.93, 7.17], [10.01, 5.0, 2.83], [2.66, 0.16, 5.89], [11.06, 8.35, 11.06], [6.29, 2.59, 4.92]]}}, "density": {"method": "The volume that VASP's r²SCAN+rVV10 gave after the learned potential's quench.", "known_error": "It was 4% from the measured density (root mean square) in 45 oxide glasses and dense films.", "g_per_cm3": 5.39}, "thermal_conductivity": {"method": "Calculated by the harmonic theory of Allen and Feldman, in r²SCAN+rVV10 without spin, by our plane-wave PAW DFT code. That relaxed the cell's atoms again at its volume, to 0.003 eV/Å, and found its force constants by perturbation theory, at 500 eV and Γ. They were interpolated to 4×4×4 wavevectors, with the long-ranged forces of the Born charges. A mode's diffusivity sums its couplings to the others by the heat flux, and we gave that sum's delta function a Gaussian's standard deviation of 1 meV, which is four spacings of the lower half of the modes. The modes have Bose–Einstein statistics, and the structure is frozen at every temperature. Anharmonicity, the long free paths of sound waves, any electrons' heat and a film's interfaces are left out.", "known_error": "It usually reads low, and it failed its check on films. For about 55 bulk oxide glasses at room temperature, it gave a median 0.8 of the measured value, and 0.65 to 1.1 for eight in ten. About a quarter of those were measured as diffusivities, which we multiplied by our own heat capacities. For 19 oxide and nitride films the median was 0.8 too, but that range was 0.5 to 1.6, and it predicted the changes between one laboratory's films no better than assuming none. In–Zn and In–Ga–Zn oxides read 0.45 to 0.75, and no oxide of Hf or Zr could be checked. Other temperatures are nearly unchecked, and the cold values can be much lower still, as Si₃N₄'s was at 100 K.", "at_300_k_w_per_m_k": 0.782, "along_x_y_and_z_at_300_k_w_per_m_k": [0.731, 0.738, 0.877], "by_temperature_w_per_m_k": {"100 K": 0.408, "150 K": 0.559, "200 K": 0.663, "250 K": 0.733, "300 K": 0.782, "400 K": 0.841, "500 K": 0.874, "600 K": 0.893}}, "dielectric_response": {"method": "Perturbation theory in r²SCAN+rVV10 by our DFT code, on a shifted 2×2×2 mesh, with the ions' part from the harmonic modes at Γ. One soft mode can dominate that part in a cell.", "known_error": "These weren't themselves checked against measurements. In 356 oxide cells both constants were a median 2% above those of a method in VASP, whose static constant erred by about 25% against measured oxides. That one was 1.6 to 1.8 times too high for five of nine films with much La or Zr, and only 0.4 to 0.6 of the four highest measured constants, those of Nb₂O₅, SrTa₂O₆, LaLuO₃ and a bismuth borate.", "electronic_dielectric_constant": 3.8, "static_dielectric_constant": 19.7, "mean_born_charges_e": {"Al": 2.73, "La": 3.99, "O": -2.33}}, "run_times": ["r²SCAN+rVV10 relaxation, perturbation theory with a field and Allen–Feldman sums in our DFT code (100 atoms): 540 s on 16 vCPUs (AMD EPYC)."]}